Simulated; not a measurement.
{"formula": "Zr3Ru2Ag", "space_group": "P4/mmm", "property": "optical response and colour of a metal", "method": {"name": "r²SCAN", "program": "dft", "known_error": "In our tests on 21 metals, its reflectance near 633 nm missed the measured one by 4 percentage points in the median, but by 19 to 28 in copper, TiN and AuAl₂, and in an earlier test by 38 in VN."}, "notes": ["The spectrum is that of independent particles, without local fields or spin–orbit coupling. The free electrons' damping isn't calculated, but taken as 0.1 eV. The transitions between bands are smeared by 0.1 eV, and their lifetimes, which would smooth peaks and dips, are left out.", "A reflectance is a flat surface's at normal incidence, and the colour is that of its mirror reflection in daylight. They and ε are means over polarisations. The film is free-standing and has that mean ε, and the sunlight is AM1.5G. The sphere is far smaller than the wavelength, and a value for a range is a mean over photon energy. The dip is the lowest clear local minimum from 390 to 750 nm, and its place is only rough.", "The lowest plasmon is taken as the first energy at which ε₁ rises through zero with an ε₂ under 2, or under 5 if that zero is sharp. The strongest peak of energy loss can lie far higher. Over 8 eV ε₁ often grazes zero, so the plasmon can be many eV wide, and another zero could have counted. Its energy hasn't been tested against measurement."], "structure": {"cell": {"a": 3.247, "c": 10.405}, "sites": [["Zr", "1a", 0, 0, 0], ["Zr", "2g", 0, 0, 0.3144], ["Ru", "2h", 0.5, 0.5, 0.1591], ["Ag", "1d", 0.5, 0.5, 0.5]], "relaxed_in": "r²SCAN", "starting_structure": "a calculated one from the Alexandria database"}, "values": {"unscreened_plasma_energy_of_free_electrons_eV": 4.0, "least_unscreened_plasma_energy_over_polarisations_eV": 2.78, "polarisation_of_plasmon_and_onset": "across c", "lowest_plasmon_eV": 12.31, "interband_onset_eV": null, "reflectance_percent": {"450 nm": 46, "550 nm": 52, "633 nm": 55, "650 nm": 56}, "permittivity_at_633_nm": {"ε1": -0.93, "ε2": 21}, "dip_in_reflectance": {"wavelength_nm": 390, "reflectance_percent": 42}, "interband_ε2": {"0.5 eV": 41, "0.75 eV": 36, "1 eV": 47, "1.25 eV": 36, "1.5 eV": 28, "2 eV": 20, "3 eV": 14, "5 eV": 10}, "plasmonic_quality_−ε1/ε2_at_633_nm": 0.05, "colour_CIELAB": {"L*": 77, "a*": 2, "b*": 6, "C*": 6}, "sunlight_absorbed_by_an_opaque_piece_percent": 43, "daylight_through_a_10_nm_film_percent": 25, "width_of_hyperbolic_range_eV": 0.0, "absorption_of_a_small_sphere_in_water_um2_per_um3": {"400 to 700 nm": 14, "700 to 1350 nm": 4.6}, "mean_interband_ε2_from_800_to_2500_nm": 37}, "ground_state": {"method": "r²SCAN", "program": "dft", "energy_above_hull_meV_per_atom": 61, "magnetic_order": "none"}, "notes_on_the_results": {"notes": ["The free electrons' plasma energy is 4.00 eV (4.5 across c and 2.8 along c). The plasmon is given for light polarised across c, where the crystal conducts best. That polarisation's ε₁ first rises through zero at 0.87 eV, but with an ε₂ of 37 that is too damped to count as a plasmon. The lowest zero that is sharp, or has little loss, is the plasmon at 12.31 eV.", "Up to 8 eV, the mean ε₂ of the transitions between bands has local peaks of 48 at 1.0 eV and 19 at 3.8 eV. For light polarised across c, the ε₂ of the transitions between bands is already over 1 at 0.3 eV, the lowest energy that is looked at, so no onset is given. A clear window, in which it stays under 1 just above the plasmon, is looked for only where the plasmon lies under 5 eV.", "At 633 nm, by axis, ε is 0.36 + 22i across c and −3.5 + 19i along c.", "The absorption of a small sphere of it in water has no strong, clear peak between 0.5 and 5 eV, but rises to 51 μm² per μm³ by 5 eV. The sphere's plasmon needs ε₁ near −3.5 and a small ε₂.", "From 1.34 eV to 2.15 eV, ε₁ is negative for one polarisation and positive for another, and that is the widest of several such stretches. But to count as hyperbolic it has to be larger in size than ε₂ in both, and no such range is 0.05 eV wide. Within that stretch it comes nearest at 1.52 eV, where ε is 1.8 + 26i across c and −11 + 33i along c."]}, "run_times": {"this_property": ["r²SCAN single point with independent-particle optics (6 atoms, 588 k-points, 147-point k-mesh for the optics, 103 bands, k·p interpolation between the k-points): 52 s on 4 vCPUs (AMD EPYC)."]}}